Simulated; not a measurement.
{"material": "amorphous SiO₂/largely crystalline HfO₂ with an oxide layer of 50% Be and 50% V", "family": "dipole layers between amorphous silica and largely crystalline hafnia", "design": {"dopant": "V", "codopant": "Be", "share": 50}, "added_cations_1e14_per_cm2": {"Be": 3.63, "V": 3.63}, "method": "Learned potentials made this structure. NEP89 quenched the two films, and PET-MAD relaxed them, and then, with every mass set to 25 u, melted the middle of the stack at 5000 K, held it at 3200 K for 4.5 ps, cooled it to 1400 K in 9 ps and then to 100 K, and relaxed it. r²SCAN at 500 eV (PAW, Γ point, dipole correction) then relaxed it for up to 12 steps, towards 0.12 eV/Å. Atoms tagged 0 stayed where the potentials put them, and those tagged 2 moved as one body. The undoped stacks' and crystalline oxides' values were calculated beforehand in the DFT code, with the same PAW files. A threshold shift is the vacuum step of a blank, which is the same stack with a layer of HfO₂, less this stack's.", "check_against_measurements": "This method missed its check: for six elements, differences between mean shifts were 0.32 V off, where 0.25 was allowed and predicting no change gives 0.44. That supports a large change's direction, and not its size. The other quantities are unchecked. No measured shift was compared for Be. No measured shift was compared for V.", "limits": "There is no silicon channel, gate metal or fixed charge, and the layer was put at the interface by hand. The potentials have no explicit long-range electrostatics. PET-MAD's energies favour large dipoles more than r²SCAN's do, so it probably exaggerates differences between layers. The slab's free faces can set its gap. The melt's height is fixed by an assumed volume for each oxide, which the added thickness mostly repeats.", "note": "This is one small glass. Its step scatters from glass to glass by 0.6 to 1.2 V, depending on the layer, so only the mean of many is a prediction. A state's shares are as the DFT code divides it among the atoms, and another division would give other shares.", "zero_of_the_shifts": "The blank only adds HfO₂ to HfO₂, which should shift nothing, yet its vacuum step lies 0.26 ± 0.05 V from that of the stack with no layer, for an unknown cause. So the zero of these shifts is unsure by about that much, and those from the blank were mostly more negative than the measured ones.", "threshold_shift_of_all_cells_V": {"mean": 0.004, "standard_error": 0.084, "cells": 123, "mean_from_the_stack_with_no_layer": 0.261}, "r2SCAN": {"vacuum_step_hafnia_less_silica_eV": -1.487, "slab_gap_eV": 1.844, "highest_filled_state_shares": {"O": 0.92, "Si": 0.01, "Hf": 0.04, "Be": 0.02, "V": 0.02}, "lowest_empty_state_shares": {"O": 0.25, "Si": 0.0, "Hf": 0.04, "Be": 0.0, "V": 0.71}, "threshold_shift_V": 0.122, "largest_force_left_eV_per_angstrom": 0.085, "dopants": {"Be": {"effective_coordination_number": 3.14, "oxygen_bond_angstrom": 1.561, "share_of_its_oxygens_on_Si": 0.78, "share_of_its_oxygens_on_Hf": 0.11}, "V": {"effective_coordination_number": 4.09, "oxygen_bond_angstrom": 1.743, "share_of_its_oxygens_on_Si": 0.22, "share_of_its_oxygens_on_Hf": 0.78}}, "Si_O_Si_bridges": 40, "oxygens_on_one_Si": 16, "O_O_bonds": 0}, "structure_from_the_learned_potentials": {"cell_angstrom": [10.5, 10.5, 29.0], "elements": "O O O O O Si Si O Si Si Si Si O O O O O O Si O O O Si O Si Si O Si Si O O O O O O Si O O O O Si O O O O Si Si Si O O O Si Si Si O O O O O O O Si O O O Si O O Si Si O O Hf O O O Hf Hf O O O O Hf O O Hf O O Hf O Hf O O O Hf O O O O O Hf Hf O O O O O O O Hf O O O O O O O Hf Hf Hf Hf O O O O O Hf O O Hf Hf O O Hf Hf O O Hf Hf O Hf Hf O O O O O O Be V V V Be O Be O Be O O O V O O O O O", "tags": "0001110111010010110000111011001110100011000101001010110000100111100011111221121121211121112222111222211222222112111211222111222222121121121112211111111111111111111111", "positions_angstrom": [[0.65, 7.372, 8.743], [7.923, 1.244, 8.972], [8.606, 9.774, 5.959], [0.024, 3.166, 15.24], [3.081, 0.455, 10.923], [8.277, 6.467, 9.982], [7.054, 9.508, 6.401], [7.156, 6.134, 11.115], [8.152, 2.828, 9.334], [6.287, 4.779, 11.054], [3.577, 5.791, 7.334], [1.065, 8.54, 14.234], [9.646, 9.429, 8.266], [1.666, 3.479, 5.407], [9.007, 7.902, 10.253], [0.365, 2.667, 7.505], [8.738, 0.767, 15.143], [2.372, 5.353, 11.381], [6.63, 6.561, 7.137], [2.725, 1.775, 7.028], [2.504, 6.864, 6.734], [7.392, 6.573, 8.581], [8.152, 0.685, 16.625], [0.642, 0.996, 11.602], [5.722, 2.809, 13.193], [6.426, 0.661, 8.709], [5.435, 0.891, 9.998], [7.97, 0.667, 13.701], [10.016, 9.482, 6.698], [9.395, 3.806, 5.634], [9.462, 2.748, 10.294], [9.377, 5.315, 10.17], [1.994, 9.742, 14.827], [0.58, 0.2, 6.515], [4.685, 2.04, 12.242], [1.262, 1.297, 7.518], [8.175, 3.65, 7.947], [7.003, 2.709, 5.708], [6.954, 3.546, 10.201], [4.871, 5.205, 10.434], [0.353, 3.848, 6.358], [1.536, 0.612, 8.946], [5.041, 6.431, 7.425], [3.468, 3.051, 10.158], [3.737, 4.37, 6.588], [2.296, 5.85, 12.996], [5.783, 1.675, 6.017], [3.136, 2.977, 6.023], [9.017, 0.784, 12.485], [4.432, 2.27, 5.29], [10.425, 9.235, 13.371], [7.929, 3.869, 6.36], [3.342, 4.743, 10.203], [1.541, 0.228, 10.497], [6.676, 9.743, 7.974], [6.801, 7.912, 6.232], [5.627, 1.62, 7.651], [6.175, 0.134, 5.575], [3.722, 5.59, 13.614], [0.434, 5.36, 6.975], [0.163, 8.031, 6.282], [10.278, 8.513, 9.466], [0.795, 9.266, 10.501], [6.127, 4.224, 12.562], [1.825, 7.404, 13.343], [0.928, 6.899, 7.188], [2.892, 5.455, 8.765], [7.207, 5.324, 6.25], [4.175, 1.652, 10.75], [10.273, 4.16, 13.949], [5.915, 8.953, 16.346], [1.147, 4.965, 13.703], [7.692, 5.42, 15.744], [1.569, 0.205, 21.697], [10.313, 8.31, 23.708], [10.192, 5.428, 16.782], [10.111, 3.321, 17.184], [3.316, 1.622, 22.181], [10.273, 9.351, 19.434], [6.786, 6.793, 20.111], [6.818, 0.252, 23.652], [10.337, 1.334, 20.114], [10.314, 6.87, 22.184], [1.474, 6.876, 18.164], [5.956, 5.376, 15.104], [8.716, 0.109, 19.532], [5.065, 7.985, 21.894], [7.032, 1.494, 19.849], [1.362, 10.458, 19.646], [6.998, 6.031, 17.775], [5.066, 9.458, 23.282], [8.577, 5.456, 21.698], [3.316, 0.253, 23.654], [8.562, 7.982, 21.896], [7.145, 2.892, 18.389], [1.701, 0.816, 17.837], [3.028, 9.196, 19.573], [6.812, 8.311, 23.71], [5.065, 2.736, 21.89], [6.817, 5.501, 23.653], [5.066, 4.208, 23.281], [1.69, 5.328, 19.607], [4.058, 6.174, 17.75], [10.318, 5.502, 23.658], [3.316, 5.503, 23.655], [3.316, 8.312, 23.708], [8.577, 0.205, 21.698], [1.568, 5.455, 21.698], [10.318, 0.25, 23.655], [5.15, 5.515, 19.472], [10.358, 6.126, 20.098], [8.566, 2.734, 21.895], [3.276, 6.642, 20.06], [8.279, 9.779, 17.391], [3.273, 1.321, 20.081], [1.565, 7.983, 21.897], [4.648, 0.538, 15.298], [2.912, 0.044, 16.358], [3.314, 6.873, 22.183], [6.813, 6.872, 22.184], [1.566, 9.458, 23.283], [4.415, 0.543, 17.928], [1.357, 3.695, 18.329], [3.217, 2.218, 16.375], [5.07, 0.209, 21.697], [10.318, 3.061, 23.705], [8.566, 9.457, 23.283], [6.814, 3.062, 23.707], [1.569, 2.733, 21.894], [1.568, 4.207, 23.282], [7.047, 8.136, 17.895], [3.318, 3.061, 23.707], [6.703, 1.42, 16.738], [3.212, 2.53, 18.461], [6.815, 1.624, 22.182], [9.027, 3.888, 18.909], [9.107, 7.346, 18.117], [8.569, 4.207, 23.282], [4.891, 10.12, 19.603], [6.65, 4.256, 19.756], [8.44, 5.655, 19.556], [10.317, 1.62, 22.181], [5.067, 5.458, 21.696], [5.139, 3.104, 17.763], [9.991, 3.453, 12.463], [5.465, 7.615, 14.01], [3.515, 4.168, 19.641], [7.841, 7.534, 15.555], [9.859, 2.004, 11.713], [3.404, 7.648, 18.282], [4.97, 1.997, 16.061], [0.03, 7.024, 17.152], [4.966, 6.096, 14.232], [7.139, 9.784, 13.777], [10.305, 10.414, 12.488], [3.053, 8.611, 16.956], [9.711, 4.13, 11.023], [5.067, 8.204, 18.69], [8.092, 3.661, 16.626], [0.414, 7.857, 15.681], [6.582, 8.488, 14.853], [7.026, 1.927, 13.464], [9.032, 1.54, 17.751], [5.152, 3.025, 14.713], [8.99, 5.082, 14.257], [6.943, 9.454, 19.511]]}, "structure_after_r2SCAN": {"cell_angstrom": [10.5, 10.5, 29.0], "elements": "O O O O O Si Si O Si Si Si Si O O O O O O Si O O O Si O Si Si O Si Si O O O O O O Si O O O O Si O O O O Si Si Si O O O Si Si Si O O O O O O O Si O O O Si O O Si Si O O Hf O O O Hf Hf O O O O Hf O O Hf O O Hf O Hf O O O Hf O O O O O Hf Hf O O O O O O O Hf O O O O O O O Hf Hf Hf Hf O O O O O Hf O O Hf Hf O O Hf Hf O O Hf Hf O Hf Hf O O O O O O Be V V V Be O Be O Be O O O V O O O O O", "tags": "0001110111010010110000111011001110100011000101001010110000100111100011111221121121211121112222111222211222222112111211222111222222121121121112211111111111111111111111", "positions_angstrom": [[0.65, 7.372, 8.743], [7.923, 1.244, 8.972], [8.606, 9.774, 5.959], [0.04, 3.084, 15.041], [3.132, 0.356, 10.874], [8.277, 6.455, 9.973], [7.054, 9.508, 6.401], [7.148, 6.124, 11.093], [8.184, 2.814, 9.313], [6.302, 4.759, 11.011], [3.577, 5.791, 7.334], [1.016, 8.486, 13.981], [9.646, 9.429, 8.266], [1.666, 3.479, 5.407], [8.999, 7.889, 10.25], [0.365, 2.667, 7.505], [8.738, 0.706, 14.852], [2.368, 5.226, 11.319], [6.63, 6.561, 7.137], [2.725, 1.775, 7.028], [2.504, 6.864, 6.734], [7.392, 6.573, 8.581], [8.192, 0.618, 16.348], [0.734, 0.993, 11.595], [5.745, 2.773, 13.071], [6.426, 0.661, 8.709], [5.461, 0.874, 10.004], [7.972, 0.596, 13.409], [10.016, 9.482, 6.698], [9.395, 3.806, 5.634], [9.555, 2.723, 10.169], [9.382, 5.308, 10.139], [1.93, 9.718, 14.532], [0.58, 0.2, 6.515], [4.613, 2.052, 12.2], [1.262, 1.297, 7.518], [8.175, 3.65, 7.947], [7.003, 2.709, 5.708], [7.016, 3.517, 10.222], [4.886, 5.115, 10.356], [0.353, 3.848, 6.358], [1.536, 0.612, 8.946], [5.041, 6.431, 7.425], [3.452, 2.976, 10.069], [3.737, 4.37, 6.588], [2.289, 5.808, 12.89], [5.783, 1.675, 6.017], [3.136, 2.977, 6.023], [9.02, 0.713, 12.195], [4.432, 2.27, 5.29], [10.33, 9.135, 13.153], [7.929, 3.869, 6.36], [3.352, 4.663, 10.146], [1.582, 0.203, 10.478], [6.676, 9.743, 7.974], [6.801, 7.912, 6.232], [5.627, 1.62, 7.651], [6.175, 0.134, 5.575], [3.691, 5.547, 13.547], [0.434, 5.36, 6.975], [0.163, 8.031, 6.282], [10.259, 8.502, 9.458], [0.749, 9.284, 10.5], [6.094, 4.23, 12.518], [1.825, 7.381, 13.102], [0.928, 6.899, 7.188], [2.892, 5.455, 8.765], [7.207, 5.324, 6.25], [4.166, 1.607, 10.708], [10.289, 4.112, 13.792], [5.949, 8.845, 16.02], [1.118, 4.998, 13.64], [7.703, 5.358, 15.52], [1.59, 0.19, 21.4], [10.334, 8.295, 23.41], [10.152, 5.37, 16.535], [10.133, 3.25, 16.969], [3.337, 1.606, 21.883], [10.306, 9.327, 19.182], [6.787, 6.774, 19.808], [6.838, 0.236, 23.355], [10.371, 1.322, 19.813], [10.335, 6.855, 21.886], [1.514, 6.814, 17.85], [5.919, 5.363, 15.025], [8.753, 0.074, 19.252], [5.086, 7.969, 21.596], [7.056, 1.463, 19.594], [1.393, 10.431, 19.358], [7.124, 6.02, 17.501], [5.086, 9.442, 22.985], [8.597, 5.441, 21.401], [3.336, 0.237, 23.356], [8.583, 7.967, 21.599], [7.16, 2.851, 18.129], [1.696, 0.805, 17.551], [3.066, 9.181, 19.303], [6.832, 8.295, 23.413], [5.086, 2.721, 21.593], [6.838, 5.486, 23.355], [5.087, 4.192, 22.984], [1.711, 5.312, 19.317], [4.127, 6.186, 17.485], [10.339, 5.486, 23.36], [3.337, 5.487, 23.358], [3.337, 8.297, 23.411], [8.598, 0.189, 21.401], [1.589, 5.439, 21.401], [10.339, 0.235, 23.358], [5.149, 5.454, 19.222], [10.38, 6.109, 19.789], [8.587, 2.718, 21.598], [3.292, 6.635, 19.764], [8.334, 9.707, 17.092], [3.297, 1.304, 19.784], [1.586, 7.968, 21.6], [4.642, 0.444, 15.038], [2.866, 0.025, 16.039], [3.335, 6.857, 21.885], [6.834, 6.856, 21.886], [1.587, 9.442, 22.986], [4.416, 0.536, 17.616], [1.378, 3.678, 18.061], [3.238, 2.189, 16.093], [5.091, 0.194, 21.4], [10.338, 3.045, 23.408], [8.587, 9.441, 22.985], [6.835, 3.046, 23.409], [1.589, 2.718, 21.596], [1.589, 4.191, 22.985], [7.068, 8.118, 17.594], [3.339, 3.046, 23.41], [6.733, 1.31, 16.526], [3.212, 2.513, 18.168], [6.836, 1.608, 21.885], [9.034, 3.844, 18.655], [9.162, 7.362, 17.836], [8.59, 4.191, 22.985], [4.919, 10.134, 19.3], [6.675, 4.235, 19.472], [8.456, 5.631, 19.256], [10.338, 1.605, 21.884], [5.088, 5.442, 21.399], [5.155, 3.038, 17.538], [10.096, 3.402, 12.317], [5.527, 7.494, 13.658], [3.525, 4.151, 19.36], [7.905, 7.466, 15.199], [9.939, 1.97, 11.586], [3.454, 7.656, 18.014], [4.998, 1.856, 15.89], [0.047, 6.964, 16.889], [4.989, 6.027, 14.057], [7.134, 9.72, 13.466], [10.296, 10.321, 12.265], [3.033, 8.617, 16.694], [9.796, 4.098, 10.909], [5.096, 8.256, 18.367], [8.1, 3.578, 16.378], [0.402, 7.803, 15.424], [6.622, 8.383, 14.518], [7.055, 1.875, 13.169], [9.069, 1.47, 17.478], [5.3, 2.948, 14.625], [8.966, 4.987, 14.02], [6.975, 9.445, 19.203]]}, "run_times": ["melt and quench of 2 cells with the learned potential PET-MAD, 64 runs (166 atoms): 1,975 to 5,824 s each on 4 vCPUs (AMD EPYC, Intel Xeon).", "r²SCAN relaxation, 127 runs (166 atoms): 112 to 1,187 s each on 16 vCPUs (AMD EPYC, Intel Xeon).", "HSE06 single point, 4 runs (166 atoms): 580 to 856 s each on 16 vCPUs (AMD EPYC, Intel Xeon)."]}